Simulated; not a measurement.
{"formula": "ScPt", "space_group": "Pm-3m", "property": "relaxed structure and ground state", "method": {"name": "PBEsol", "program": "dft", "in_general": "The crystal is relaxed with density functional theory in a plane-wave PAW code, using PBEsol, a GGA functional, with spin. DFT starts from a learned potential's guess (PET-MAD or PET-OMat) where that lies near the starting structure, and from the starting structure too where the guess goes far. A few collinear magnetic orders are tried wherever a moment survives, and the relaxation keeps the starting symmetry unless such an order lowers it. All this is at 0 K, for perfectly ordered crystals, without zero-point energy, spin–orbit coupling, a Hubbard U or long-range dispersion forces."}, "values": {"volume_Å3_per_atom": 17.32, "density_g_per_cm3": 11.51, "formation_energy_eV_per_atom": -1.207, "band_gap_eV": 0.0, "magnetic_order": "none"}, "structure": {"cell": {"a": 3.26}, "sites": [["Sc", "1a", 0, 0, 0], ["Pt", "1b", 0.5, 0.5, 0.5]], "relaxed_in": "PBEsol", "starting_structure": "a measured one from the Crystallography Open Database", "before_relaxation": {"space_group": "Pm-3m", "cell": {"a": 3.268}, "sites": [["Sc", "1a", 0, 0, 0], ["Pt", "1b", 0.5, 0.5, 0.5]]}}, "measured": ["Measured at an unlisted temperature: a = 3.268 Å (Physical Review, Section A 137, 119, 1965; COD 1523662). The relaxed volume is 0.7% smaller."], "notes_on_the_results": {"notes": ["Relaxed ScPt: space group Pm-3m, 2 atoms in the primitive cell, 17.32 Å³ per atom, 11.51 g/cm³", "Neighbours: Sc has 8 Pt at 2.82 Å and 6 Sc at 3.26 Å. Pt has 8 Sc at 2.82 Å and 6 Pt at 3.26 Å.", "Formation energy: −1.207 eV per atom, from hcp Sc (space group P6_3/mmc) and fcc Pt (space group Fm-3m).", "Magnetism: no moments. No lower state came from starting with parallel spins.", "Band gap (PBEsol): none, so it is a metal. The density of states at the Fermi level, averaged over about 0.1 eV, is 0.63 per eV per atom."]}, "run_times": {"this_calculation": ["PBEsol single point, 4 runs (2 atoms): from 4 s (1,458 k-points, spin-polarised, light settings) to 5 s (1,458 k-points, light settings) on 4 vCPUs (Intel Xeon), summing to 19 s.", "PBEsol relaxation, 2 runs (2 atoms): 6 s (2,916 k-points, 5 steps) and 9 s (6,912 k-points, 4 steps) on 4 vCPUs (Intel Xeon).", "PBEsol single point with band energies (2 atoms, 1,372 k-points, bands at 204 k-points): 5 s on 4 vCPUs (Intel Xeon).", "Together these used 2.6 vCPU-minutes."]}}